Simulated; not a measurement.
{"formula": "As2Se2S", "space_group": "R-3m", "property": "effective masses", "method": {"name": "r²SCAN+rVV10 without spin–orbit coupling or phonons, as the bare bands' conductivity masses, averaged over each edge's carriers at 300 K", "program": "The DFT code and BoltzTraP2 26.3.1", "known_error": "In our tests against HSE06 with spin–orbit coupling, r²SCAN's mean masses were 8% off for the electrons of 12 semiconductors and 13% off for the holes of nine, which were mostly too light."}, "notes": ["A carrier's mass is the harmonic mean over directions.", "The distance to the next band is the least at one k-point, among the states within 0.1 eV of the edge."], "caution": "The crystal's structure or ground state is in some doubt; see the notes after the results.", "values": {"electron_mass_mₑ": 0.18, "electron_masses_by_direction_mₑ": {"in the ab plane": 0.14, "along c": 0.5}, "electron_density_of_states_mass_mₑ": 0.2, "effective_density_of_conduction_states_at_300_K_per_cm3": 2.2e+18, "conduction_bottom_at": "Γ", "distance_to_the_next_conduction_band_eV": 0.28, "hole_mass_mₑ": 0.42, "hole_masses_by_direction_mₑ": {"in the ab plane": 0.42, "along c": 0.41}, "hole_density_of_states_mass_mₑ": 0.8, "effective_density_of_valence_states_at_300_K_per_cm3": 1.8e+19, "valence_top_at": "Γ", "distance_to_the_next_valence_band_eV": 0.79}, "structure": {"cell": {"a": 3.718, "c": 27.741}, "sites": [["As", "6c", 0, 0, 0.3924], ["Se", "6c", 0, 0, 0.2212], ["S", "3a", 0, 0, 0]], "relaxed_in": "r²SCAN+rVV10", "starting_structure": "a calculated one from the Alexandria database"}, "ground_state": {"method": "r²SCAN+rVV10", "program": "dft", "energy_above_hull_meV_per_atom": 44, "magnetic_order": "none"}, "notes_on_the_results": {"notes": ["The remaining notes are on the crystal's structure and ground state.", "The crystal lies 44 meV per atom above another structure of this formula, one from our own calculations in space group P1.", "At its size, the gap in r²SCAN+rVV10 is typically 20 to 40% too narrow, by our tests, and can be under half the real one."]}, "run_times": {"this_property": ["r²SCAN+rVV10 single point with band energies, 2 runs (5 atoms, 338 k-points): 19 s (bands at 66 k-points) and 21 s (bands at 101 k-points) on 4 vCPUs.", "r²SCAN+rVV10 single point with band energies, 4 runs (5 atoms, 338 k-points): from 6 s (bands at 256 k-points) to 11 s (bands at 258 k-points) on 16 vCPUs, summing to 35 s.", "BoltzTraP2, band interpolation and Boltzmann transport (5 atoms, 5 bands, 645 irreducible k-points): 52 s on 4 vCPUs (AMD EPYC).", "Together these used 15 vCPU-minutes."]}}